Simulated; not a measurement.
{"formula": "Bi5Ga3Cl12", "space_group": "R-3c", "property": "refractive index and optical absorption", "method": {"name": "r²SCAN with spin–orbit coupling, by independent particles, with the shift that would give HSE06's gap without the coupling, and without excitons, local fields or phonons", "program": "dft", "known_error": "In our tests it missed 15 measured gaps of compounds of Tl, Pb or Bi by 0.4 eV on average, mostly too low, and eight refractive indices were 4% too high."}, "notes": ["Each transition is smeared by 0.1 eV, which limits how well an onset is placed.", "The remaining notes are on the crystal's structure and ground state.", "A measured crystal that otherwise matches it is reported with a distortion to a lower symmetry, which the calculated one lacks.", "Without spin–orbit coupling, the gap in r²SCAN+rVV10 of a compound of Pb, Bi or Po can be far wider than the real one, as it is in PbTe and Bi₂Te₃.", "With spin–orbit coupling a gap in r²SCAN+rVV10 is usually too narrow, so it needn't be nearer the real one than the gap without."], "caution": "Some of these results are doubtful; see the notes after them.", "structure": {"cell": {"a": 11.753, "c": 29.937}, "sites": [["Bi", "12c", 0, 0, 0.1714], ["Bi", "18e", 0.1606, 0, 0.25], ["Ga", "18e", 0.5256, 0, 0.25], ["Cl", "36f", 0.0046, 0.4226, 0.1902], ["Cl", "36f", 0.0559, 0.2169, 0.4095]], "relaxed_in": "r²SCAN+rVV10", "starting_structure": "a measured one from the Crystallography Open Database"}, "values": {"refractive_index_at_long_wavelengths": 2.26, "electronic_permittivity": 5.1, "refractive_index_at_589_nm": 2.55, "refractive_index_at_589_nm_by_polarisation": {"across c": 2.47, "along c": 2.74}, "birefringence_at_long_wavelengths": 0.172, "birefringence_at_589_nm": 0.269, "abbe_number": null, "onset_of_direct_absorption_at_1_per_μm_eV": 2.03, "onset_above_band_gap_eV": 0.01, "onset_of_direct_absorption_at_10_per_μm_eV": 2.9, "direct_absorption_at_589_nm_per_μm": 9.0, "efficiency_of_an_ideal_solar_cell_0.5_μm_thick_by_direct_absorption_percent": 13.4}, "ground_state": {"method": "r²SCAN+rVV10", "program": "dft", "energy_above_hull_meV_per_atom": 0, "magnetic_order": "none"}, "notes_on_the_results": {"notes": ["Every transition is moved up by 0.38 eV, which without the coupling would make the least direct gap 2.46 eV, as in HSE06. The coupling narrows r²SCAN's least direct gap by 0.43 eV, to 1.66 eV, which the shift makes 2.03 eV. It narrows r²SCAN's band gap by 0.38 eV, and the same change turns the 2.40 eV in HSE06 into 2.02 eV.", "The absorption at 589 nm is rough: near that height above the edge, a sum on this k-mesh without the coupling is up to 30% off the converged absorption. The absorption that is given below without the coupling is the converged one.", "Up to 9 eV, the mean ε₂, smoothed by 0.1 eV, has 5 peaks, of which the lowest in energy and the most prominent are 1.4 at 2.1 eV, 5.4 at 3.1 eV, 8.5 at 4.3 eV and 6.1 at 4.9 eV.", "Light of 589 nm lies above the direct gap, so the index there is the real part of a complex one, which we haven't tested and which can change fast with the wavelength. The mean index rises by 0.0552 from 656 to 486 nm, for an Abbe number of 27.8, which doesn't count, since the crystal absorbs at or near those wavelengths.", "Sunlight (AM1.5G) offers 14.1 mA/cm² above the band gap of 2.02 eV, of which a film 500 nm thick on a mirror, with no reflection at its front, absorbs 8.5. With only the radiative loss of a perfect absorber with that gap, a film's efficiency would be 13.4%.", "Without the coupling, by the same functional and shift, absorption would reach 1 per μm at 2.46 eV, which is 0.06 eV above its band gap of 2.40 eV; the index at 589 nm would be 2.61; a film's efficiency would be 12.8%.", "The remaining notes are on the crystal's structure and ground state.", "The crystal's relaxation began in space group R3c with 40 atoms in the primitive cell, and ended within 0.03 Å of the higher symmetry of space group R-3c.", "The ground state's band edges weren't searched for again with spin–orbit coupling, so its gap with that may be too wide."]}, "run_times": {"this_property": ["r²SCAN single point (40 atoms, 2×2×2 k-mesh): 26 s on 4 vCPUs (AMD EPYC).", "r²SCAN single point (40 atoms, 50 k-points): 22 s on 16 vCPUs (AMD EPYC).", "r²SCAN single point with band energies, 2 runs (40 atoms, 2×2×2 k-mesh): 22 s (bands at 14 k-points) and 27 s (bands at 16 k-points) on 16 vCPUs (AMD EPYC).", "HSE06 single point with band energies (40 atoms, 9 k-points, bands at 4 k-points): 2.4 min on 32 vCPUs (AMD EPYC).", "r²SCAN+SOC single point with band energies (40 atoms, 2×2×2 k-mesh, with a search for the band edges over many further k-points): 41 s on 16 vCPUs (AMD EPYC).", "r²SCAN+SOC single point with independent-particle optics (40 atoms, 3×3×3 k-mesh, 6×6×6 k-mesh for the optics, 812 bands): 18 min on 16 vCPUs (AMD EPYC).", "r²SCAN single point with independent-particle optics (40 atoms, 3×3×3 k-mesh, 6×6×6 k-mesh for the optics, 406 bands): 3.3 min on 16 vCPUs (AMD EPYC).", "r²SCAN single point with independent-particle optics (40 atoms, 16 k-points, 406 bands, k·p interpolation between the k-points): 3.0 min on 4 vCPUs (AMD EPYC).", "Together these used 7.8 vCPU-hours."]}}